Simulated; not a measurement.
{"formula": "Cs2PtC2", "space_group": "P-3m1", "property": "lattice thermal conductivity", "of": {"temperature_K": 600}, "method": {"name": "the phonons' Boltzmann equation with three-phonon, four-phonon and isotope scattering, and wave-like tunnelling between branches, on forces from r²SCAN", "program": "The DFT code, phono3py 4.13 and FourPhonon 1.3, with our own scripts for the force constants", "known_error": "In our test of r²SCAN near 300 K on 7 crystals with such strongly damped phonons, it was typically a factor of 1.4 from the measured value, and mostly too low."}, "notes": ["The conductivity is a mean over directions, for the perfect lattice as it is at 0 K, whether or not that survives to this temperature.", "The force constants were fitted to the forces in 114 randomly displaced supercells, with Born charges found by perturbation theory with r²SCAN.", "The strongest bonds set the cubic forces' share, which says little of a loosely held atom.", "The carriers' medians are weighted by the heat that each mode carries, and that of the free path needn't be the product of the other two. These medians follow whichever modes still carry the heat, so more scattering can raise them.", "The carriers' speed along a direction is only its part that way, and the figures that name no direction are of the mean.", "Branches are counted from the lowest at each wavevector.", "The phonons' mesh has 2,535 wavevectors, and a listed mode's share of the heat is that of all its equivalent wavevectors together. The modes nearest Γ also stand for the longer waves that the mesh misses, so their shares, and those of the lowest frequencies, depend on the mesh. The four-phonon rates are sampled at random, so the lifetime and share of a mode that is scattered mostly that way can be far off.", "Tunnelling between branches is in the conductivity, and is left out of the shares of the heat and of the medians.", "The grains' walls are taken to scatter every phonon. The values by axis within one grain have the bulk crystal's tunnelling.", "Wavevectors q are in the reciprocal axes of the conventional cell.", "The values leave out spin–orbit coupling.", "The remaining notes are on the crystal's structure and ground state.", "In an intermetallic compound, boride, carbide or silicide of a transition metal, the gap in r²SCAN can be too wide as well as too narrow.", "With spin–orbit coupling a gap in r²SCAN is usually too narrow, so it needn't be nearer the real one than the gap without."], "caution": "Some of these results are doubtful; see the notes after them.", "structure": {"cell": {"a": 5.69, "c": 5.216}, "sites": [["Cs", "2d", "1/3", "2/3", 0.2757], ["Pt", "1a", 0, 0, 0], ["C", "2c", 0, 0, 0.3786]], "relaxed_in": "r²SCAN", "starting_structure": "a measured one from the Crystallography Open Database"}, "values": {"conductivity_W_per_m_K": 2.6, "conductivity_by_axis_W_per_m_K": {"a": 0.54, "b": 0.54, "c": 6.8}, "isotopically_pure_conductivity_W_per_m_K": 2.6, "conductivity_in_100_nm_grains_W_per_m_K": 2.4, "conductivity_by_axis_within_one_100_nm_grain_W_per_m_K": {"a": 0.49, "b": 0.49, "c": 6.3}, "frequency_below_which_heat_is_carried_in_100_nm_grains_cm-1": {"50%": 120, "90%": 433}, "percent_of_heat_by_the_lowest_three_branches_in_100_nm_grains": 13, "lattice_thermal_diffusivity_mm2_per_s": 2.0, "isochoric_heat_capacity_MJ_per_m3_K": 1.3, "heat_carriers": {"median_free_path_nm": 7.5, "median_speed_km_per_s": 5.7, "median_lifetime_ps": 1.3, "percent_of_heat_capacity_that_carries_half_the_heat": 4.7}, "heat_carriers_along_the_best_direction": {"median_speed_km_per_s": 6.2, "median_lifetime_ps": 1.2, "percent_of_heat_capacity_that_carries_half_the_heat": 3.0}, "heat_carriers_along_the_worst_direction": {"median_speed_km_per_s": 1.0, "median_lifetime_ps": 2.8, "percent_of_heat_capacity_that_carries_half_the_heat": 1.6}, "frequency_below_which_heat_is_carried_cm-1": {"50%": 91, "90%": 409}, "percent_of_heat_by_frequency_cm-1": {"0 to 100": 50, "100 to 200": 25, "200 to 300": 11, "300 to 400": 4, "400 to 500": 4, "500 to 600": 3, "over 600": 3}, "percent_of_heat_by_branch": {"1": 4, "2": 3, "3": 7, "4": 18, "5": 7, "6": 1, "7 to 15": 59}, "modes_that_carry_the_most_heat": [{"branch": 4, "at": "q = (1/13, 5/13, 1/15)", "equivalent_wavevectors": 12, "frequency_cm-1": 47, "speed_km_per_s": 8.2, "lifetime_ps": 2.5, "percent_of_heat": 1.1}, {"branch": 4, "at": "q = (5/13, 1/13, 1/15)", "equivalent_wavevectors": 12, "frequency_cm-1": 47, "speed_km_per_s": 7.8, "lifetime_ps": 2.7, "percent_of_heat": 1.1}, {"branch": 4, "at": "q = (3/13, 2/13, 1/15)", "equivalent_wavevectors": 12, "frequency_cm-1": 48, "speed_km_per_s": 7.8, "lifetime_ps": 2.5, "percent_of_heat": 1.0}, {"branch": 4, "at": "q = (2/13, 4/13, 1/15)", "equivalent_wavevectors": 12, "frequency_cm-1": 47, "speed_km_per_s": 7.9, "lifetime_ps": 2.4, "percent_of_heat": 1.0}, {"branch": 4, "at": "q = (6/13, 1/13, 1/15)", "equivalent_wavevectors": 12, "frequency_cm-1": 47, "speed_km_per_s": 7.6, "lifetime_ps": 2.6, "percent_of_heat": 1.0}, {"branch": 4, "at": "q = (3/13, 3/13, 1/15)", "equivalent_wavevectors": 12, "frequency_cm-1": 47, "speed_km_per_s": 7.6, "lifetime_ps": 2.6, "percent_of_heat": 1.0}, {"branch": 4, "at": "q = (2/13, 5/13, 1/15)", "equivalent_wavevectors": 12, "frequency_cm-1": 46, "speed_km_per_s": 7.4, "lifetime_ps": 2.7, "percent_of_heat": 1.0}, {"branch": 4, "at": "q = (2/13, 3/13, 1/15)", "equivalent_wavevectors": 12, "frequency_cm-1": 48, "speed_km_per_s": 7.6, "lifetime_ps": 2.5, "percent_of_heat": 1.0}], "heat_capacity_weighted_anharmonic_linewidth_percent_of_frequency": 7.3, "that_linewidth_without_four_phonon_scattering_percent": 4.0, "cubic_forces_at_classical_thermal_displacements_percent_of_harmonic": 26, "four_phonon_percent_of_heat_carrying_phonons_scattering": 31, "tunnelling_percent_of_conductivity": 8}, "ground_state": {"method": "r²SCAN", "program": "dft", "energy_above_hull_meV_per_atom": 0, "magnetic_order": "none"}, "notes_on_the_results": {"notes": ["The conductivity would be 7% lower in the relaxation-time approximation.", "Tunnelling isn't calculated again for the mean values with one isotope of each element and in grains, but is held at 0.22 W/(m K).", "No value is given without four-phonon scattering, since it came out over three times as high or unphysical, as can happen where a mode has almost no three-phonon decay on the mesh.", "By the fitted force constants, the lowest optical mode at Γ is 28 cm⁻¹, moving the atoms mostly along c, with 49% of its kinetic energy on Pt and 45% on Cs; and the lowest mode of the waves that double the cell, at M, is 20 cm⁻¹, moving the atoms mostly along c, with 87% of its kinetic energy on Pt and 11% on C. Under 40 cm⁻¹ the fit can be off by tens of cm⁻¹, and can hide a weak instability.", "At 600 K its phonons are strongly damped. Heat then also shifts their frequencies, which is left out, and can change the value by a third or more.", "A separate calculation of its harmonic spectrum, by frozen waves, found no imaginary mode at its own wavevectors."]}, "run_times": {"this_property": ["Drawing of randomly displaced supercells: 1 s on 4 vCPUs (Intel Xeon).", "r²SCAN single point, 90 runs: from 14 s (20 atoms, 12 k-points) to 34 s (30 atoms, 2×2×2 k-mesh) on 4 vCPUs (AMD EPYC), summing to 36 min.", "r²SCAN single point, 28 runs: from 10 s (30 atoms, 12 k-points) to 21 s (30 atoms, 24 k-points) on 16 vCPUs (AMD EPYC), summing to 6.1 min.", "r²SCAN DFPT permittivity and Born charges with their ground state (5 atoms, 180 k-points, 9×9×9 k-mesh for the density and further k-points of its own for the field's response): 22 s on 16 vCPUs (AMD EPYC).", "phono3py and FourPhonon, phonon Boltzmann transport with three-phonon scattering and randomly sampled four-phonon processes, after a fit of force constants to given forces (5 atoms, 2,535 three-phonon q-points): 3.1 min on 16 vCPUs (Intel Xeon).", "Together these used 5.0 vCPU-hours."]}}